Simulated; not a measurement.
{"step": "(CH3)3CNH2* → CH3C(CH2)(CH3)NH2* + H*", "covered_by": "Me-amd*, 4 in the cell, or 2.5 a nm²", "abbreviations": {"Me-amd": "N,N'-dimethylacetamidinate, C4H9N2"}, "face": "Ir(111)", "about": "Part of a network of reactions for the thermal atomic layer deposition of Ir on itself. The slab was cut from the crystal at rev-vdW-DF2's lattice (a = 3.859 Å), and is 11.1 Å thick, with its lowest 67% of atoms held. In rev-vdW-DF2's tests of this slab with Cl, CO and an adatom, a finer k-mesh than the energies' moved an energy of adsorption by up to 0.02 eV (1.0%), a wider cell (where the site was the same) by 0.05 eV (2.3%), and more held layers by 0.06 eV (2.9%), where the percentages are of those energies' mean size.", "method": "Plane-wave PAW DFT in our DFT code. rev-vdW-DF2 made the structures and vibrations, from starts that learned potentials proposed, and r²SCAN+rVV10, optB88-vdW and RPBE are single points on those structures. optB88-vdW is close kin to rev-vdW-DF2, so their agreement shows little. RPBE has no dispersion, so it binds large fragments too weakly, to the slab and to each other. A star marks what is adsorbed. Energies are electronic, with no zero-point energy unless they say so. PET-MAD ran with D3 dispersion. The slab is Ir150, with its lowest 100 atoms held, in a cell of 1.61 nm² by 30 Å, with a dipole correction. Its k-mesh is 2×2 shifted for structures and 3×3 shifted for energies, which are extrapolated from a Gaussian smearing of 0.2 eV. Each energy had a search for lower electronic states. rev-vdW-DF2's also tested for a magnet, and the other methods have spin only where it found one. In a bond or a structure the slab's atoms are marked (s) and the layer's (l), and z is from the slab's highest atom under the layer alone. Atoms count as bonded within 1.22 times the sum of their covalent radii plus 0.1 Å, and hollows of different stacking aren't told apart. Wavenumbers are with the slab held still, so by the reduced mass the stretch of a bond to one of its atoms is too low, by up to about half where that atom is much the lighter. The layer is held still too, so the stretch of a heavy atom's bond to one of its light atoms can be several times too low. The layer's copies are spectators, and whatever the equation names is added to them. Every structure has that same count, which stay whole on the slab but are arranged anew, and its energy is taken against the layer alone, as its own search arranged it, which needn't be the lowest way. What is added can squeeze the spectators into the rest of a small cell, which can cost more than on a wide face at this coverage. Only a metal atom that is added, bare or in a complex, may bond to spectators, and not if one of its ligands is their like. Any other bond to one counts as another species, and so as another step. Whether such a layer would form, or last at a process's temperature, isn't tested here. Each reactant and product is at its lowest found, in a cell of its own with the whole layer.", "the_layer_alone_in_rev-vdW-DF2": {"copies_by_their_bonds": {"N to 1 Ir (×2)": 4}}, "search": "The learned potential PET-MAD began 18 scans and 40 guesses with the bonds half made, tried tops in 64 further arrangements of the spectators, and refined the lowest. DFT tried 3 of its lowest paths, and a lower one may exist. Moves between sites, of the spectators too, are taken to be faster than the step.", "known_errors": ["Against 15 barriers of small molecules on Ru, Rh, Ir and NiAl, derived from measurements (three are those of functionals that match molecular beams, one of them RPBE), the mean absolute error was 0.41 eV (46% of the mean size) in rev-vdW-DF2, 0.50 (55%) in r²SCAN+rVV10, 0.35 (39%) in optB88-vdW and 0.16 (18%) in RPBE. On average rev-vdW-DF2 put the 7 from the gas 0.56 eV (77%) too low, the 5 splittings on the surface 0.29 eV (31%) too low and the 3 recombinations 0.28 eV (22%) too high. In rev-vdW-DF2, 29 differences between them of over 0.2 eV (0.87 on average) were 58% off, and 86% had the right sign. So rev-vdW-DF2 missed our pass mark (0.2 eV and 25%, with differences under 50% off and 85% right in sign). RPBE met it. Trends between faces are barely tested. No measured case had a halogen, a precursor or a large ligand, or was on Mo or a silicide.", "That check is of clean faces. Among spectators only two values were checked, water's binding among O on Ru and CO's barrier to burning among O on Rh (with 0.44 of a layer, against the measured 0.5), and the mean absolute error was 0.18 eV (20% of the mean size) in rev-vdW-DF2, 0.33 (37%) in r²SCAN+rVV10, 0.18 (21%) in optB88-vdW and 0.27 (30%) in RPBE. These are too few for a pass.", "A lower arrangement may exist. A fragment that is no step's reactant has seldom had such a start.", "Of 161 random states and tops on covered faces, a search twice as long from another seed found one lower by over 0.1 eV for 29 (18%), by 1.12 eV at most, and only a higher one for 25. It found one for 1 of the 2 that had none.", "In 14 random cases with no spin in the narrower cells, VASP's r²SCAN+rVV10 gave the saddles' heights over their two ends within 0.008 eV of this program's on average (1.0% of their mean size), and 0.04 eV at worst."], "outcome": "The top is a saddle that was converged on DFT's forces, with a negative curvature along its mode. DFT relaxations from its two sides gave the structures before and after it. Those could stop at 0.05 eV/Å, so either may be a shelf and no true minimum.", "top_above_the_reactants_eV": {"covered": {"rev-vdW-DF2": 0.77, "r²SCAN+rVV10": 0.72, "optB88-vdW": 0.91, "RPBE": 1.0, "range": "0.28 eV, 33% of their mean size (0.19 eV without RPBE)"}, "clean": {"rev-vdW-DF2": 0.63, "r²SCAN+rVV10": 0.56, "optB88-vdW": 0.75, "RPBE": 0.9}}, "top_above_the_free_molecule_eV": {"covered": {"rev-vdW-DF2": -0.23, "r²SCAN+rVV10": -0.53, "optB88-vdW": -0.25, "RPBE": 1.89, "range": "2.42 eV, 334% of their mean size (0.30 eV without RPBE)", "signs": "differ, but only by RPBE's"}, "clean": {"rev-vdW-DF2": -0.94, "r²SCAN+rVV10": -1.27, "optB88-vdW": -0.87, "RPBE": 0.47}}, "rise_of_the_top_from_the_clean_face_eV": {"rev-vdW-DF2": 0.71, "r²SCAN+rVV10": 0.74, "optB88-vdW": 0.61, "RPBE": 1.42, "range": "0.81 eV, 93% of their mean size (0.13 eV without RPBE)", "signs": "agree"}, "rates": {"about": "By transition-state theory, at kT/h over the highest in free energy of the top and the two sides, with no tunnelling, diffusion or count of equivalent paths. Where two fragments meet, a constant is per site, and is to be multiplied by both coverages. The adsorbate's atoms vibrate harmonically on a rigid slab, with imaginary modes and those under 50 cm⁻¹ raised to that, which understates the entropy of what is loosely bound. They leave out the layer's own vibrations and the entropy of its arrangements. The products apart have no energy here, so no rise to them is counted.", "°C": [200, 300, 400], "forward": {"rev-vdW-DF2_zero_point_change_to_the_top_eV": -0.14, "rev-vdW-DF2_prefactor_over_the_top_at_300_°C_per_s": "2.3e+12", "log10_rate_constant_per_s": {"rev-vdW-DF2": [5.6, 6.8, 7.7], "r²SCAN+rVV10": [6.2, 7.3, 8.1], "optB88-vdW": [4.2, 5.6, 6.7], "RPBE": [3.1, 4.8, 5.9], "range": [3.1, 2.5, 2.2], "range_without_RPBE": [2.0, 1.7, 1.4]}}, "from_the_gas": {"about": "Of an ideal gas that is trapped at every collision, and then either leaves or takes this step, on 15 sites a nm². It assumes a free way to where the path begins, which may be a ready hole in the layer, so the real chance may be orders of magnitude lower.", "collisions_per_site_and_s_at_10_Pa": [9400.0, 8600.0, 7900.0], "log10_chance_per_collision_if_the_way_in_is_free": {"rev-vdW-DF2": [-3.1, -3.5, -3.8], "r²SCAN+rVV10": [-0.2, -0.9, -1.6], "optB88-vdW": [-2.8, -3.3, -3.6], "RPBE": [-25.7, -22.2, -19.7], "range": [25.5, 21.3, 18.1], "range_without_RPBE": [2.9, 2.6, 2.2]}}}, "in_rev-vdW-DF2": {"apart": {"(CH3)3CNH2*": "N to 1 Ir", "H*": "H to 1 Ir"}, "along_the_path": {"before": {"eV_against_the_top_on_the_structures_mesh": -0.78, "parting_C1–H2_Å": 1.1, "bonded": "N to 1 Ir"}, "top": {"eV_against_the_top_on_the_structures_mesh": 0.0, "parting_C1–H2_Å": 1.46, "bonded": "C to 1 Ir; H to 1 Ir; N to 1 Ir"}, "after": {"eV_against_the_top_on_the_structures_mesh": -0.63, "parting_C1–H2_Å": 2.39, "bonded": "C to 1 Ir; H to 2 Ir; N to 1 Ir"}}, "at_the_top": {"bonds_to_the_slab_Å": {"C1–Ir(s)": [2.28], "H2–Ir(s)": [1.64], "N14–Ir(s)": [2.15]}, "own_bonds_Å": {"C1–C5": 1.52, "C5–C6": 1.54, "C5–C10": 1.52, "C5–N14": 1.49}, "bader_charge_e": 0.15, "bader_charges_e": {"C1": -0.12, "C5": 0.34, "C6": 0.01, "C10": -0.0, "N14": -0.96}, "work_function_eV": {"the_layer_alone": 3.1, "with_it": 2.81}, "wavenumbers_cm-1": "806i 98 131 141 176 228 240 258 292 386 400 429 463 545 605 673 768 794 900 910 941 986 1049 1076 1103 1142 1187 1227 1313 1339 1357 1385 1402 1418 1438 1443 1567 2039 2847 2893 2921 2948 2985 2989 2991 3001 3155 3348", "to_the_nearest_spectators_Å": ["H15–N(l) 1.92", "H3–H(l) 2.02", "H4–H(l) 2.22"], "structure_Å": "C1 0.00 0.00 2.26; H2 -0.57 -1.10 1.49; H3 0.46 -0.76 2.91; H4 0.79 0.75 2.07; C5 -1.17 0.69 2.95; C6 -0.68 1.27 4.28; H7 -1.48 1.84 4.78; H8 0.18 1.94 4.12; H9 -0.36 0.47 4.96; C10 -2.35 -0.24 3.20; H11 -2.77 -0.62 2.25; H12 -2.05 -1.10 3.82; H13 -3.16 0.31 3.73; N14 -1.62 1.83 2.09; H15 -1.01 2.65 2.27; H16 -2.58 2.11 2.34; Ir(s) -0.21 -0.46 0.03; Ir(s) -1.59 1.86 -0.06; N(l) -0.41 4.46 2.07; H(l) -0.09 -2.58 3.58; H(l) 2.94 0.22 2.18"}}, "notes": ["Some of the clean face's values are from a cell of another width.", "In RPBE the reactant lies above the free molecule at this structure, so barriers and rates from that state mean little there."], "doubts": ["The barrier to getting through the layer from the gas has no estimate here, and may be what limits this step."], "run_times": ["a search for a fragment's layers with the learned potential PET-MAD (270 atoms): 10,262 s on 16 vCPUs (AMD EPYC).", "anneals by molecular dynamics, and relaxations with a learned potential, and not DFT (210 atoms): 48 s on one shared H100.", "relaxations with a learned potential, and not DFT (210 atoms): 1 s on one shared H100.", "rev-vdW-DF2 relaxation of a slab in our DFT code, 4 runs (210 atoms): 426 to 557 s each on 16 vCPUs (AMD EPYC).", "rev-vdW-DF2 single point on a slab in our DFT code, with a search for lower electronic states, 2 runs (210 to 226 atoms): 860 to 1,086 s each on 32 vCPUs (AMD EPYC, Intel Xeon).", "a search for a fragment's poses with the learned potential PET-MAD (166 atoms): 1,036 s on 16 vCPUs (AMD EPYC).", "a search for a step's saddles with the learned potential PET-MAD, 2 runs (166 to 226 atoms): 1,853 to 2,905 s each on 16 vCPUs (AMD EPYC, Intel Xeon).", "a search for a fragment's poses among spectators with the learned potential PET-MAD (226 atoms): 1,932 s on 16 vCPUs (AMD EPYC).", "rev-vdW-DF2 search for a saddle and its ends in our DFT code, with the learned potential PET-MAD choosing the steps (226 atoms): 2,859 s on 16 vCPUs (AMD EPYC).", "r²SCAN+rVV10 single point on a slab in our DFT code, with a search for lower electronic states, 2 runs (210 to 226 atoms): 396 to 612 s each on 32 vCPUs (AMD EPYC, Intel Xeon).", "optB88-vdW single point on a slab in our DFT code, with a search for lower electronic states, 2 runs (210 to 226 atoms): 134 to 194 s each on 32 vCPUs (AMD EPYC, Intel Xeon).", "RPBE single point on a slab in our DFT code, with a search for lower electronic states, 2 runs (210 to 226 atoms): 130 to 217 s each on 32 vCPUs (AMD EPYC, Intel Xeon).", "rev-vdW-DF2 single point on a slab in our DFT code, with a search for lower electronic states (210 atoms): 254 s on 16 vCPUs (Intel Xeon).", "rev-vdW-DF2 force constants of an adsorbate by finite differences in our DFT code, 3 runs (226 atoms): 3,388 to 5,971 s each on 16 vCPUs (Intel Xeon)."]}